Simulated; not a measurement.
{"formula": "YNiAl4Ge2", "space_group": "R-3m", "property": "electric field gradients and quadrupole couplings", "method": {"name": "r²SCAN", "program": "our DFT code", "known_error": "In our tests on 74 crystals, 83 quadrupole couplings of various elements lay typically 10% from the measured ones, and within 25% four times in five, though small ones can be far off."}, "notes": ["The gradients are for atoms at rest. Vzz is the tensor's principal value of largest size. A coupling is the size of eQVzz/h, for the isotope's tabulated quadrupole moment Q (Stone, IAEA, INDC(NDS)-0833, 2021). A site's number counts its element's sites in the structure's order.", "The gradient at Ni is less sure than the known error says. In our repeats of gradients over 0.3 × 10²¹ V/m² that passed our other checks, our DFT code's and VASP's sizes differed by over a quarter at 17 of 48 sites of Ni and 12 of 44 of Ir, against 4% of all others."], "caution": "Some of these results are doubtful; see the notes after them.", "values": {"sites": {"Y": {"Vzz_1e21_V_per_m2": 1.02, "asymmetry": 0.0}, "Ni": {"Vzz_1e21_V_per_m2": -0.77, "asymmetry": 0.0, "isotope": "61Ni", "quadrupole_coupling_size_MHz": 3.0, "highest_NQR_line_MHz": 1.5}, "Al1": {"Vzz_1e21_V_per_m2": 2.75, "asymmetry": 0.0, "Vzz_axis": "along c (towards a neighbouring Ge)", "isotope": "27Al", "quadrupole_coupling_size_MHz": 9.74, "highest_NQR_line_MHz": 2.92}, "Al2": {"Vzz_1e21_V_per_m2": -2.25, "asymmetry": 0.0, "Vzz_axis": "along c (towards a neighbouring Ni)", "isotope": "27Al", "quadrupole_coupling_size_MHz": 7.97, "highest_NQR_line_MHz": 2.39}, "Ge": {"Vzz_1e21_V_per_m2": -0.06, "asymmetry": 0.0, "isotope": "73Ge", "quadrupole_coupling_size_MHz": 0.287, "highest_NQR_line_MHz": 0.048}}}, "structure": {"cell": {"a": 4.071, "c": 30.847}, "sites": [["Y", "3a", 0, 0, 0], ["Ni", "3b", 0, 0, 0.5], ["Al", "6c", 0, 0, 0.189], ["Al", "6c", 0, 0, 0.423], ["Ge", "6c", 0, 0, 0.2764]], "relaxed_in": "r²SCAN", "starting_structure": "a calculated one from the Open Quantum Materials Database"}, "ground_state": {"method": "r²SCAN", "program": "our DFT code", "energy_above_hull_meV_per_atom": 0, "magnetic_order": "none"}, "notes_on_the_results": {"notes": ["By Löwdin's projections, Al1's p orbital along the axis of Vzz holds 0.60 electrons, and the two across it 0.78 each on average; Al2's p orbital along the axis of Vzz holds 0.79 electrons, and the two across it 0.60 each on average. These counts move charge from anions to cations, so they compare only between sites with like neighbours, and to about 0.03 electron. So small an imbalance says little about the gradient.", "At Y, Ni and Ge, a coarser mesh of k-points may change the gradient by up to a quarter, or by 0.04 × 10²¹ V/m² where it is small."]}, "run_times": {"this_property": ["Our DFT code, r²SCAN single point with electric field gradients, 2 runs (8 atoms): 6 s (1,600 k-points) and 7 s (3,200 k-points) on 16 vCPUs (AMD EPYC).", "Our DFT code, r²SCAN single point (8 atoms, 722 k-points): 20 s on 4 vCPUs (Intel Xeon).", "Together these used 4.8 vCPU-minutes."]}}